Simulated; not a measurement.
{"formula": "Al3Sn(BO3)4", "space_group": "R32", "property": "electric field gradients and quadrupole couplings", "method": {"name": "r²SCAN", "program": "dft", "known_error": "In our tests on 74 crystals, none a known magnet or with a U, 83 quadrupole couplings lay typically 10% from the measured ones, but small ones can be far off, and in four salts with nearly degenerate d orbitals Fe's Mössbauer splittings were mostly 1.6 to 3 times too large."}, "notes": ["The gradients are for atoms at rest. Vzz is the tensor's principal value of largest size. A coupling is the size of eQVzz/h, for the isotope's tabulated quadrupole moment Q (Stone, IAEA, INDC(NDS)-0833, 2021). A site's number counts its element's sites in the structure's order.", "Spin–orbit coupling is left out, which can move the gradients at and beside Sn. In our tests it moved some heavy elements' by next to nothing, and Bi's in Bi₂Se₃ by over half.", "The gradients are those of the magnetic state, whose order, uneven filling of the orbitals or slight distortion can give a site a gradient or an asymmetry that the structure's symmetry forbids. Where it makes a site's atoms differ, the largest is given. An NQR line leaves out the hyperfine field of that order, which would split it.", "The remaining notes are on the crystal's structure and ground state.", "r²SCAN can choose the wrong magnetic order, or give one to a crystal that really has none."], "caution": "Some of these results are doubtful; see the notes after them.", "values": {"sites": {"Al": {"Vzz_1e21_V_per_m2": -0.29, "asymmetry": 0.7, "Vzz_axis": "at 47° to its shortest bond (to O)", "isotope": "27Al", "quadrupole_coupling_size_MHz": 1.02, "highest_NQR_line_MHz": 0.283}, "Sn": {"Vzz_1e21_V_per_m2": -4.27, "asymmetry": 0.0}, "B1": {"Vzz_1e21_V_per_m2": 2.98, "asymmetry": 0.0, "isotope": "11B", "quadrupole_coupling_size_MHz": 2.92, "highest_NQR_line_MHz": 1.46}, "B2": {"Vzz_1e21_V_per_m2": 2.82, "asymmetry": 0.01, "isotope": "11B", "quadrupole_coupling_size_MHz": 2.77, "highest_NQR_line_MHz": 1.39}, "O1": {"Vzz_1e21_V_per_m2": -6.8, "asymmetry": 0.81, "isotope": "17O", "quadrupole_coupling_size_MHz": 4.21, "highest_NQR_line_MHz": 1.15}, "O2": {"Vzz_1e21_V_per_m2": -8.33, "asymmetry": 0.67, "isotope": "17O", "quadrupole_coupling_size_MHz": 5.16, "highest_NQR_line_MHz": 1.44}, "O3": {"Vzz_1e21_V_per_m2": -7.58, "asymmetry": 0.4, "isotope": "17O", "quadrupole_coupling_size_MHz": 4.69, "highest_NQR_line_MHz": 1.37}}}, "structure": {"cell": {"a": 9.305, "c": 7.185}, "sites": [["Al", "9d", 0.5569, 0, 0], ["Sn", "3a", 0, 0, 0], ["B", "3b", 0, 0, 0.5], ["B", "9e", 0.4446, 0, 0.5], ["O", "9e", 0.5918, 0, 0.5], ["O", "9e", 0.8515, 0, 0.5], ["O", "18f", 0.0335, 0.2185, 0.1867]], "relaxed_in": "r²SCAN", "starting_structure": "a calculated one from the Alexandria database"}, "ground_state": {"method": "r²SCAN", "program": "dft", "energy_above_hull_meV_per_atom": 56, "magnetic_order": "antiferromagnetic"}, "notes_on_the_results": {"notes": ["By Löwdin's projections, Al's p orbital along the axis of Vzz holds 0.42 electrons, and the two across it 0.40 each on average. These counts move charge from anions to cations, so they compare only between sites with like neighbours, and to about 0.03 electron. In our tests an imbalance of under 0.2 electron followed the gradient poorly.", "Where the asymmetry is near 1, Vzz's sign and axis say little.", "The remaining notes are on the crystal's structure and ground state.", "In r²SCAN, a gap as narrow as this crystal's is often half the real one, or less.", "By the formula's charges, its Sn has a partly filled s shell, so in the real crystal those ions may split into two valences, and have no moments. In our tests the lowest forms of BaBiO₃, SrBiO₃ and BiO₂ had two Bi sites and no moments."]}, "run_times": {"this_property": ["r²SCAN single point with electric field gradients (80 atoms, 4×4×4 k-mesh, spin-polarised): 1.7 min on 16 vCPUs (AMD EPYC).", "r²SCAN single point (80 atoms, 4×4×4 k-mesh, spin-polarised): 2.3 min on 16 vCPUs (AMD EPYC).", "Together these used 64 vCPU-minutes."]}}